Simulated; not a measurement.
{"formula": "Y2Rh3GaSi4", "space_group": "P-4m2", "property": "electric field gradients and quadrupole couplings", "method": {"name": "r²SCAN", "program": "dft", "known_error": "In our tests on 74 crystals, 83 quadrupole couplings of various elements lay typically 10% from the measured ones, and within 25% four times in five, though small ones can be far off."}, "notes": ["The gradients are for atoms at rest. Vzz is the tensor's principal value of largest size. A coupling is the size of eQVzz/h, for the isotope's tabulated quadrupole moment Q (Stone, IAEA, INDC(NDS)-0833, 2021). A site's number counts its element's sites in the structure's order."], "values": {"sites": {"Y": {"Vzz_1e21_V_per_m2": 4.42, "asymmetry": 0.32}, "Rh1": {"Vzz_1e21_V_per_m2": -5.23, "asymmetry": 0.0}, "Rh2": {"Vzz_1e21_V_per_m2": -0.74, "asymmetry": 0.61}, "Ga": {"Vzz_1e21_V_per_m2": -3.51, "asymmetry": 0.0, "Vzz_axis": "along c", "isotope": "69Ga", "quadrupole_coupling_size_MHz": 14.5, "highest_NQR_line_MHz": 7.26}, "Si1": {"Vzz_1e21_V_per_m2": -1.77, "asymmetry": 0.0}, "Si2": {"Vzz_1e21_V_per_m2": -1.67, "asymmetry": 0.0}, "Si3": {"Vzz_1e21_V_per_m2": 1.89, "asymmetry": 0.15}}}, "structure": {"cell": {"a": 4.068, "c": 10.08}, "sites": [["Y", "2g", 0, 0.5, 0.2564], ["Rh", "1a", 0, 0, 0], ["Rh", "2g", 0, 0.5, 0.6232], ["Ga", "1b", 0.5, 0.5, 0], ["Si", "1c", 0.5, 0.5, 0.5], ["Si", "1d", 0, 0, 0.5], ["Si", "2g", 0, 0.5, 0.8556]], "relaxed_in": "r²SCAN", "starting_structure": "a calculated one from the Alexandria database"}, "ground_state": {"method": "r²SCAN", "program": "dft", "energy_above_hull_meV_per_atom": 73, "magnetic_order": "none"}, "notes_on_the_results": {"notes": ["By Löwdin's projections, Ga's p orbital along the axis of Vzz holds 0.84 electrons, and the two across it 0.77 each on average. These counts move charge from anions to cations, so they compare only between sites with like neighbours, and to about 0.03 electron. In our tests an imbalance of under 0.2 electron followed the gradient poorly.", "At Y, Rh1, Rh2, Si1, Si2 and Si3, a coarser mesh of k-points may change the gradient by up to a quarter, or by 0.04 × 10²¹ V/m² where it is small."]}, "run_times": {"this_property": ["r²SCAN single point with electric field gradients (10 atoms, 2,312 k-points): 21 s on 16 vCPUs (AMD EPYC).", "r²SCAN single point with electric field gradients (10 atoms, 1,152 k-points): 39 s on 4 vCPUs (Intel Xeon).", "r²SCAN single point (10 atoms, 576 k-points): 30 s on 4 vCPUs (Intel Xeon).", "Together these used 10 vCPU-minutes."]}}